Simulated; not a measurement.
{"reaction": "NiF2 + H2 → NiHF + HF", "what": "Exchange of F in nickel difluoride with H2, in the gas", "about": "Each species is calculated as one uncharged molecule in vacuum, in its lowest form found, whatever its form in a real solid, liquid or vapour. Molecules are chosen to fill series, and some have never been made.", "series": ["Exchange of X in NiX2 with H2, in the gas", "Exchange of F in NiF2 with a co-reactant, in the gas"], "method": {"program": "The DFT code, in Gaussian basis sets, with all electrons and scalar relativity (X2C).", "structures": "Shapes, conformers and spins were searched with the learned potential OrbMol-v2. The lowest few of each spin were then relaxed in PBE0-D3(BJ), which also gave the harmonic vibrations. That used x2c-TZVPPall on C and H, and the energies' basis on other atoms.", "energies": "Single points on those structures, each with a search for lower electronic states, in x2c-TZVPPall (quadruple zeta from K on) with added diffuse functions, and with no counterpoise correction. Open shells are unrestricted, and so is a singlet where that lowers it. Each species has the spin that is lowest in ωB97M-V, which is the main method. ωB97M(2) is a double hybrid. Its second-order term can fail badly for a partly filled d shell, above all in the first row.", "CCSD(T)": "On restricted Hartree–Fock orbitals, in x2c-TZVPPall, plus MP2's change on going to x2c-QZVPPall with added diffuse functions. Hf to Hg instead have cc-pwCVTZ-PP and cc-pwCVQZ-PP, with core potentials. The valence is correlated, with any shells just under it, and the rest is frozen. It isn't extrapolated to a complete basis. Where CCSD(T)'s reference wasn't Hartree–Fock's lowest determinant, both runs of MP2 kept that reference, by maximum overlap. ", "thermal_terms": "An ideal gas at 1 bar, of rigid rotors with PBE0-D3(BJ)'s unscaled harmonic vibrations. The entropy of modes under about 100 cm⁻¹ is damped by Grimme's formula. Only one conformer counts, so entropies and free energies of floppy molecules are rough. All the methods share these terms, and the spin–orbit shift.", "charges_and_bond_orders": "Intrinsic charges and spin populations come from the DFT code's own form of intrinsic atomic orbitals, and bond orders are Wiberg–Mayer indices in similar orbitals.", "spin_orbit_coupling": "Only degenerate radicals' first-order lowering is counted, from their PBE0 orbitals, or for a free atom from the DFT code's built-in PBE atom."}, "check_against_measurements": "This reaction counts as unchecked, as the check had too few cases like it. On 30 measured exchange enthalpies (nearly all the mean, per ligand, of replacing all of a centre's halides, methyls or hydrides with HF or water), ωB97M-V is off by a mean of 5 kJ/mol (11%), and passes the marks that were set beforehand.", "check_of_the_search": "Of 139 random reactions that were searched again, with 2.5 times the effort and other random starts, 0 of 263 species and 2 of 32 saddles came out over 4 kJ/mol lower. The largest fall in a barrier was 41 kJ/mol (13%). The reaction enthalpies moved by a mean of 0.1 kJ/mol (0.04%). That leaves out 1 whose repeat hadn't ended.", "doubts": ["Some of these results are doubtful; see the notes after them."], "products_less_reactants": {"enthalpy_at_298_K_kJ_per_mol": {"ωB97M-V": 84.7, "PBE0-D3(BJ)": 82.1, "r²SCAN-D4": 100.9, "ωB97M(2)": 92.1, "CCSD(T)": 93.4}, "agreement": "The 5 values agree on its sign. They span 19 kJ/mol, or 22% of ωB97M-V's.", "its_parts_kJ_per_mol": {"ωB97M-V electronic energy": 80.4, "spin–orbit shift": 0.1, "PBE0-D3(BJ) zero-point energy": 5.8, "heating to 298 K": -1.6}, "PBE0-D3(BJ)_entropy_at_298_K_J_per_mol_K": 36, "ωB97M-V_Gibbs_energy_at_1_bar_kJ_per_mol": {"298 K": 74, "500 K": 67, "700 K": 60}, "D3(BJ)_dispersion's_part_of_PBE0's_value_kJ_per_mol": 0.1}, "barrier": {"path": "One step, in the reactant's spin, in which one molecule of the co-reactant binds to the centre, and passes a hydrogen to the leaving ligand's donor atom. No other mechanism was searched, and one may be faster. Oxidative addition followed by reductive elimination, a common path on a centre with d electrons to spare, wasn't searched.", "search": "It's the lowest found in 16 tries with the learned potential OrbMol-v2, refined in PBE0-D3(BJ). It was followed downhill to both sides in PBE0-D3(BJ) too.", "check_against_measurements": "This kind of step is unchecked, as the check had no such case. A check on 9 measured activation energies (of β-hydride elimination from alkyls of B, Al and Ga, and of the decay of SiH4, Si2H6 and GeH4) missed its marks, as only 5 gave a saddle in PBE0. With ωB97M-V added for such saddles, 9 of the same cases give one, and ωB97M-V is off by a mean of 10 kJ/mol (6.3%), and most on Si2H6, whose saddle lies under its products. Its changes between like molecules are 83% off, and too few are clear for a verdict.", "notes": ["In enthalpy the saddle lies below the separate products, so parting those takes more than this barrier."], "from_the_separate_reactants_to_the_saddle_without_tunnelling": {"enthalpy_at_298_K_kJ_per_mol": {"ωB97M-V": 75.5, "PBE0-D3(BJ)": 67.0, "r²SCAN-D4": 68.8, "ωB97M(2)": 81.1, "CCSD(T)": 87.1}, "agreement": "The 5 values agree on its sign. They span 20 kJ/mol, or 27% of ωB97M-V's.", "its_parts_kJ_per_mol": {"ωB97M-V electronic energy": 76.1, "spin–orbit shift": 0.1, "PBE0-D3(BJ) zero-point energy": 5.8, "heating to 298 K": -6.6}, "PBE0-D3(BJ)_entropy_at_298_K_J_per_mol_K": -89, "ωB97M-V_Gibbs_energy_at_1_bar_kJ_per_mol": {"298 K": 102, "500 K": 122, "700 K": 143}, "D3(BJ)_dispersion's_part_of_PBE0's_value_kJ_per_mol": -2.2}, "saddle_in_PBE0-D3(BJ)": {"imaginary_wavenumber_cm⁻¹": 737, "breaking": [{"bond": "H–H", "length_Å": 1.124, "order": 0.39}, {"bond": "Ni–F", "length_Å": 1.98, "order": 0.24}], "forming": [{"bond": "F–H", "length_Å": 1.107, "order": 0.41}, {"bond": "Ni–H", "length_Å": 1.641, "order": 0.39}], "moving_hydrogen's_intrinsic_charge_e": 0.32, "centre's_intrinsic_charge_e": 1.26, "atoms_Å": "Ni 0.000 0.000 0.000; F -1.480 -0.152 0.883; F 1.667 -0.483 -0.951; H 0.744 1.384 -0.472; H 1.449 0.598 -0.857"}}, "rates": {"method": "Transition-state theory for this one path, with no tunnelling or recrossing, for a free precursor molecule in 100 Pa of the co-reactant. It's capped where the step or its reverse would outrun the collisions of hard spheres 5 Å across. Oxidative addition followed by reductive elimination, a common path on a centre with d electrons to spare, wasn't searched. It's the forward rate alone, in the high-pressure limit, so a small molecule at a reactor's pressure can be far slower, and a surface far faster. The rates aren't checked against measurements, and an error of 10 kJ/mol changes one 8-fold at 300 °C. The methods share their entropies, whose error can be tenfold too, and isn't in the spread.", "200 °C": {"log10_of_the_rate_per_s": {"ωB97M-V": -3.2, "PBE0-D3(BJ)": -2.2, "r²SCAN-D4": -2.4, "ωB97M(2)": -3.8, "CCSD(T)": -4.4}, "spread_across_methods_in_powers_of_ten": 2.2, "in_ωB97M-V": {"set_by": "the saddle", "ΔH_kJ_per_mol": 72, "log10_of_the_prefactor_of_exp(−ΔH/RT)_per_s": 4.8}}, "300 °C": {"log10_of_the_rate_per_s": {"ωB97M-V": -1.7, "PBE0-D3(BJ)": -0.9, "r²SCAN-D4": -1.1, "ωB97M(2)": -2.2, "CCSD(T)": -2.8}, "spread_across_methods_in_powers_of_ten": 1.8, "in_ωB97M-V": {"set_by": "the saddle", "ΔH_kJ_per_mol": 71, "log10_of_the_prefactor_of_exp(−ΔH/RT)_per_s": 4.8}}, "400 °C": {"log10_of_the_rate_per_s": {"ωB97M-V": -0.7, "PBE0-D3(BJ)": -0.1, "r²SCAN-D4": -0.2, "ωB97M(2)": -1.2, "CCSD(T)": -1.6}, "spread_across_methods_in_powers_of_ten": 1.6, "in_ωB97M-V": {"set_by": "the saddle", "ΔH_kJ_per_mol": 70, "log10_of_the_prefactor_of_exp(−ΔH/RT)_per_s": 4.7}}}, "species": [{"species": "NiF2", "name": "nickel difluoride", "formula": "F2Ni", "spin": "triplet", "⟨S²⟩_in_ωB97M-V": 2.006, "spins_tried": ["singlet", "triplet"], "electronic_energies_of_other_low_spins_over_this_one_kJ_per_mol": {"broken-symmetry singlet (a mixture of spins, with ⟨S²⟩ = 1.00 in ωB97M-V)": {"ωB97M-V": 67.6, "PBE0-D3(BJ)": 60.7, "r²SCAN-D4": 60.9, "ωB97M(2)": 61.1}}, "starts_relaxed": {"by the learned potential": 14, "by DFT, until clearly higher": 7}, "in_PBE0-D3(BJ)": {"bonds_to_the_centre": [{"ligand": "F", "count": 2, "distances_Å": {"Ni–F": 1.698}, "bond_order": 0.59, "relaxed_force_constant_N_per_m": 442, "ligand's_intrinsic_charge_e": -0.67}], "angles_degrees": {"F–Ni–F": [180]}, "centre's_charge_e": {"intrinsic": 1.33, "Bader": 1.31}, "centre's_intrinsic_spin_population": 1.72, "dipole_moment_D": 0.0, "highest_filled_level_eV": -9.65, "orbital_gap_eV": 5.54, "zero_point_energy_kJ_per_mol": 10.2, "entropy_at_298_K_J_per_mol_K": 263, "strongest_harmonic_infrared_bands_[cm⁻¹,km/mol]": [[135, 58], [821, 186]], "atoms_Å": "Ni 0.000 0.000 0.000; F -1.423 0.366 0.853; F 1.423 -0.366 -0.853"}}, {"species": "H2", "name": "hydrogen", "formula": "H2", "smiles": "[H][H]", "spin": "singlet"}, {"species": "NiHF", "name": "fluorohydridonickel", "formula": "HFNi", "spin": "triplet", "⟨S²⟩_in_ωB97M-V": 2.006, "spins_tried": ["singlet", "triplet"], "electronic_energies_of_other_low_spins_over_this_one_kJ_per_mol": {"broken-symmetry singlet (a mixture of spins, with ⟨S²⟩ = 0.96 in ωB97M-V)": {"ωB97M-V": 56.7, "PBE0-D3(BJ)": 56.8, "r²SCAN-D4": 57.4, "ωB97M(2)": 47.7}}, "starts_relaxed": {"by the learned potential": 18, "by DFT, until clearly higher": 6}, "in_PBE0-D3(BJ)": {"bonds_to_the_centre": [{"ligand": "H", "count": 1, "distances_Å": {"Ni–H": 1.515}, "bond_order": 0.76, "relaxed_force_constant_N_per_m": 218, "ligand's_intrinsic_charge_e": -0.41}, {"ligand": "F", "count": 1, "distances_Å": {"Ni–F": 1.744}, "bond_order": 0.43, "relaxed_force_constant_N_per_m": 374, "ligand's_intrinsic_charge_e": -0.74}], "angles_degrees": {"F–Ni–H": [155]}, "centre's_charge_e": {"intrinsic": 1.15, "Bader": 1.04}, "centre's_intrinsic_spin_population": 1.88, "dipole_moment_D": 2.16, "highest_filled_level_eV": -8.93, "orbital_gap_eV": 4.87, "zero_point_energy_kJ_per_mol": 17.5, "entropy_at_298_K_J_per_mol_K": 256, "strongest_harmonic_infrared_bands_[cm⁻¹,km/mol]": [[313, 99], [665, 109], [1954, 154]], "atoms_Å": "Ni 0.000 0.000 0.000; H 1.509 0.037 0.131; F -1.520 0.136 -0.843"}}, {"species": "HF", "name": "hydrogen fluoride", "formula": "HF", "smiles": "F", "spin": "singlet"}], "notes_on_the_results": {"doubts": ["The DFT code warned of NiF2 in CCSD(T) (reference not lowest), so that method's value is less sure.", "CCSD(T) is unsure for NiHF, whose T1 diagnostic is 0.049.", "The DFT code warned of the saddle in CCSD(T) (reference not lowest), so that method's value is less sure."]}, "run_times": ["search over shapes, conformers and spins, with the learned potential OrbMol-v2, 4 runs (2 to 3 atoms): 9 to 10 s each on 4 vCPUs (AMD EPYC).", "PBE0-D3(BJ) relaxations and vibrations, in the DFT code, 4 runs (2 to 3 atoms): 3 to 608 s each on 4 vCPUs (AMD EPYC).", "single points in four functionals, with PBE0's charges and bond orders, in the DFT code, 7 runs (2 to 5 atoms): 9 to 127 s each on 4 vCPUs (AMD EPYC).", "CCSD(T) in a triple-zeta basis, and MP2 in a quadruple-zeta one, in the DFT code, 5 runs (2 to 3 atoms): 3 to 374 s each on 4 vCPUs (AMD EPYC, Intel Xeon).", "search for the saddle point, with the learned potential OrbMol-v2 (5 atoms): 40 s on 4 vCPUs (AMD EPYC).", "PBE0-D3(BJ) saddle search and vibrations, in the DFT code (5 atoms): 190 s on 4 vCPUs (AMD EPYC).", "CCSD(T) in a triple-zeta basis, and MP2 in a quadruple-zeta one, in the DFT code, 2 runs (5 atoms): 127 to 284 s each on 8 vCPUs (AMD EPYC, Intel Xeon)."]}